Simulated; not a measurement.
{"formula": "LaPt2Ge2", "space_group": "P2_1/c", "property": "surface energy and work function", "of": {"face": "(1 0 -1)", "termination": "half a plane of Pt, with Pt at 0.69 Å, LaGe at 0.83 Å, Ge at 1.56 Å, Ge at 1.70 Å, LaGe at 2.43 Å, Pt at 2.57 Å, 2 Pt at 3.29 Å and Pt at 4.02 Å beneath it as cut"}, "method": {"name": "r²SCAN on a slab", "program": "dft", "known_error": "In our r²SCAN tests, work functions were 0.2 eV too low on average and up to 0.7 (37 faces of 16 crystals), and five elements' mean surface energies within 21% of measurement; compounds' are untested."}, "notes": ["The surface stress is rough: in our test on one face of a metal, it went from 0.8 to 1.9 N/m with the mesh and the thickness.", "The cut leaves half of one plane on each side, and a face that ends in a whole plane can have very different values.", "The cut breaks 17.0 La–Pt (3.19 to 3.56 Å), 10.2 La–Ge (3.20 to 3.54 Å), 10.2 Pt–Ge (2.52 to 2.53 Å) and 3.4 Pt–Pt (2.96 Å) bonds per nm², for the two new faces together.", "The slab is bare and stoichiometric. A learned potential (PET-OMat) chose its cut and starting positions, from which r²SCAN relaxed it. A reconstruction may have been missed, and no other thickness was tried.", "The values leave out spin–orbit coupling."], "structure": {"cell": {"a": 9.844, "b": 4.462, "c": 8.889, "beta": 90.95}, "sites": [["La", "4e", 0.2437, 0.2445, 0.1281], ["Pt", "4e", 0.1223, 0.7432, 0.3773], ["Pt", "4e", 0.4998, 0.6828, 0.1406], ["Ge", "4e", 0.0001, 0.7418, 0.1254], ["Ge", "4e", 0.3788, 0.6983, 0.3897]], "relaxed_in": "r²SCAN", "starting_structure": "a calculated one from the Materials Project", "slab": {"atoms": 40, "thickness_A": 13.3, "surface_cell": {"a": 4.46, "b": 13.15, "gamma": 90.0}}}, "values": {"surface_energy_J_per_m2": 1.24, "work_function_eV": 4.11, "tensile_surface_stress_averaged_over_directions_N_per_m": 0.7, "outer_atoms_move_out_from_slab_middle_A": {"Pt": -0.21}}, "ground_state": {"method": "r²SCAN", "program": "dft", "energy_above_hull_meV_per_atom": 0, "magnetic_order": "none"}, "notes_on_the_results": {"notes": ["Another cut of this face gives 1.25 J/m², as the mean of its two sides."]}, "run_times": {"this_property": ["The learned potential PET-OMat, first guess at the structure, which DFT may not use (20 atoms): 13 s on 4 vCPUs (AMD EPYC).", "The learned potential PET-OMat, screening and relaxations of candidate slabs, 3 runs (at most 112 atoms): from 59 s (1 face) to 4.8 min (15 faces) on 16 vCPUs, summing to 6.8 min.", "r²SCAN relaxation in a fixed cell, 5 runs (40 atoms, cell with vacuum): from 86 s (36 k-points, 6 steps) to 2.2 min (36 k-points, 7 steps) on 16 vCPUs (AMD EPYC), summing to 8.6 min.", "r²SCAN single point, 8 runs: from 57 s (20 atoms, 650 k-points) to 2.6 min (40 atoms, 65 k-points, cell with vacuum) on 16 vCPUs, summing to 14 min.", "Together these used 7.8 vCPU-hours.", "These runs were for 5 cuts of its faces together."]}}